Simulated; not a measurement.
{"formula": "CaMnN3", "space_group": "Cmcm", "property": "band gap", "method": {"name": "HSE06, without phonons or spin–orbit coupling", "program": "dft", "known_error": "In our tests HSE06 left no gap in two magnets that are measured to have one of about 1 eV or more."}, "notes": ["The calculation keeps the crystal's symmetry, so it could miss a gap that needs orbitals or charges to order, or atoms to pair.", "The remaining notes are on the crystal's structure and ground state.", "r²SCAN can give a metal moments that are too large, or that the real one lacks, and can choose the wrong order."], "caution": "The crystal's structure or ground state is in some doubt; see the notes after the results.", "values": {"band_gap_eV": 0.0}, "structure": {"cell": {"a": 3.996, "b": 11.391, "c": 5.539}, "sites": [["Ca", "4c", 0, 0.3782, 0.25], ["Mn", "4c", 0, 0.0954, 0.25], ["N", "4a", 0, 0, 0], ["N", "8g", 0.1565, 0.6992, 0.25]], "relaxed_in": "r²SCAN", "starting_structure": "a calculated one from the Alexandria database"}, "ground_state": {"method": "r²SCAN", "program": "dft", "energy_above_hull_meV_per_atom": 159, "band_gap_eV": 0.0, "magnetic_order": "antiferromagnetic"}, "notes_on_the_results": {"notes": ["The valence and conduction bands overlap, by at least 0.63 eV.", "The remaining notes are on the crystal's structure and ground state.", "Without a U, r²SCAN may turn an insulating nitride with moments into a metal: in our tests HSE06 opened a gap of over 0.3 eV in 12 of 40 such metals."]}, "run_times": {"this_property": ["HSE06 single point with band energies (10 atoms, 144 k-points, bands at 11 k-points, spin-polarised): 26 min on 16 vCPUs (AMD EPYC).", "PBEsol+U single point, 2 runs (10 atoms, 36 k-points, spin-polarised): 8 to 9 s each on 4 vCPUs (AMD EPYC).", "PBEsol+U search for the lowest filling of the orbitals (10 atoms, 36 k-points, spin-polarised, light settings): 15 s on 4 vCPUs (AMD EPYC).", "HSE06 single point (10 atoms, 144 k-points, spin-polarised): 2.4 min on 16 vCPUs (AMD EPYC).", "Together these used 7.5 vCPU-hours."]}}